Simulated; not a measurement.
{"formula": "LaCuOS", "space_group": "P4/nmm", "property": "relaxed structure and ground state", "method": {"name": "LDA", "program": "dft", "in_general": "The crystal is relaxed with density functional theory in a plane-wave PAW code, using LDA, the local density approximation, with spin. DFT starts from a learned potential's guess (PET-MAD or PET-OMat) where that lies near the starting structure, and from the starting structure too where the guess goes far. A few collinear magnetic orders are tried wherever a moment survives, and the relaxation keeps the starting symmetry unless such an order lowers it. All this is at 0 K, for perfectly ordered crystals, without zero-point energy, spin–orbit coupling, a Hubbard U or long-range dispersion forces.", "caveats": ["Its PAW files were made for PBE, and in tests two programs' LDA formation energies typically differed by 0.01 eV per atom, and by 0.02 in oxides."]}, "values": {"volume_Å3_per_atom": 15.77, "density_g_per_cm3": 6.6, "formation_energy_eV_per_atom": -2.232, "band_gap_eV": 1.47, "least_direct_gap_eV": 1.47, "magnetic_order": "none"}, "structure": {"origin_choice": 2, "cell": {"a": 3.899, "c": 8.299}, "sites": [["La", "2c", 0.25, 0.25, 0.3478], ["Cu", "2a", 0.75, 0.25, 0], ["O", "2b", 0.75, 0.25, 0.5], ["S", "2c", 0.25, 0.25, 0.8412]], "relaxed_in": "LDA", "starting_structure": "a measured one from the Crystallography Open Database", "before_relaxation": {"space_group": "P4/nmm", "origin_choice": 2, "cell": {"a": 3.996, "c": 8.517}, "sites": [["La", "2c", 0.25, 0.25, 0.3522], ["Cu", "2a", 0.75, 0.25, 0], ["O", "2b", 0.75, 0.25, 0.5], ["S", "2c", 0.25, 0.25, 0.839]]}}, "measured": ["Measured at an unlisted temperature: a = 3.996 Å and c = 8.517 Å (Ueda and Hosono, Thin Solid Films 411, 115, 2002; COD 1532334). The relaxed volume is 7.2% smaller. In the measured cell, the relaxed fractional coordinates put every atom within 0.04 Å of its measured place."], "notes_on_the_results": {"notes": ["Relaxed LaCuOS: space group P4/nmm, 8 atoms in the primitive cell, 15.77 Å³ per atom, 6.60 g/cm³", "Neighbours: La has 4 O at 2.32 Å, 4 S at 3.17 Å and 4 Cu at 3.48 Å. Cu has 4 S at 2.35 Å, 4 Cu at 2.76 Å and 4 La at 3.48 Å [CuS₄ tetrahedron]. O has 4 La at 2.32 Å. S has 4 Cu at 2.35 Å and 4 La at 3.17 Å. The shortest La–La distance is 3.74 Å.", "Formation energy: −2.232 eV per atom, from double hcp La (space group P6_3/mmc), fcc Cu (space group Fm-3m), O₂ molecules and orthorhombic S₈ (space group Fddd).", "Magnetism: no moments survive from a start with parallel spins.", "Band gap (LDA): 1.47 eV, direct, at Γ."]}, "run_times": {"this_calculation": ["LDA single point, 2 runs (8 atoms): 5 s (294 k-points) and 9 s (64 k-points, spin-polarised) on 4 vCPUs (Intel Xeon).", "LDA relaxation (8 atoms, 64 k-points, 7 steps): 10 s on 4 vCPUs (Intel Xeon).", "LDA single point with band energies, 2 runs (8 atoms, 64 k-points): 6 s (bands at 3 k-points) and 7 s (bands at 69 k-points) on 4 vCPUs (Intel Xeon).", "Together these used 2.5 vCPU-minutes."]}}